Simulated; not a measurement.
{"step": "CH3C(CH2)N* → CH3CN* + CH2*", "face": "Cu(111)", "about": "Part of a network of reactions for the thermal atomic layer deposition of Cu on itself. The slab was cut from the crystal at rev-vdW-DF2's lattice (a = 3.608 Å), and is 6.2 Å thick, with its lowest 50% of atoms held. In rev-vdW-DF2's tests of this slab with Cl, CO and an adatom, a finer k-mesh than the energies' moved an energy of adsorption by up to 0.02 eV (1.4%), a wider cell (where the site was the same) by 0.03 eV (2.2%), and more held layers by 0.04 eV (3.0%), where the percentages are of those energies' mean size.", "method": "Plane-wave PAW DFT in our DFT code. rev-vdW-DF2 made the structures and vibrations, from starts that learned potentials proposed, and r²SCAN+rVV10, optB88-vdW and RPBE are single points on those structures. optB88-vdW is close kin to rev-vdW-DF2, so their agreement shows little, and RPBE has no dispersion, so it binds large fragments too weakly. A star marks what is adsorbed. Each fragment is alone in its cell on a clean face, where a film that grows is crowded and rough. Energies are electronic, with no zero-point energy unless they say so. The slab is Cu64, with its lowest 32 atoms held, in a cell of 0.90 nm² by 22.5 Å, with a dipole correction. Its k-mesh is 2×2 shifted for structures and 4×4 shifted for energies, which are extrapolated from a Gaussian smearing of 0.2 eV. Each energy had a search for lower electronic states. rev-vdW-DF2's also tested for a magnet, and the other methods have spin only where it found one. Wavenumbers are with the slab held still, so by the reduced mass the stretch of a bond to one of its atoms is too low, by up to about half where that atom is much the lighter. Reactants and products are each at their lowest found, and apart, from runs that aren't among those timed here. Atoms count as bonded within 1.22 times the sum of their covalent radii plus 0.1 Å, and hollows of different stacking aren't told apart.", "search": "The learned potential PET-MAD began 18 scans and 40 guesses with the bonds half made, and refined the lowest, which it also tried at 24 other places. Another learned potential climbed from 32 copies of the lowest tops. DFT tried 4 of the lowest paths, and a lower one may exist. Moves between sites and conformers are taken to be faster than the step. One calculator jumped between all these structures, which is the likely cause of any warning on its trajectory's energy.", "known_errors": ["Against 15 barriers of small molecules on Ru, Rh, Ir and NiAl, derived from measurements (three are those of functionals that match molecular beams, one of them RPBE), the mean absolute error was 0.41 eV (46% of the mean size) in rev-vdW-DF2, 0.50 (55%) in r²SCAN+rVV10, 0.35 (39%) in optB88-vdW and 0.16 (18%) in RPBE. On average rev-vdW-DF2 put the 7 from the gas 0.56 eV (77%) too low, the 5 splittings on the surface 0.29 eV (31%) too low and the 3 recombinations 0.28 eV (22%) too high. In rev-vdW-DF2, 29 differences between them of over 0.2 eV (0.87 on average) were 58% off, and 86% had the right sign. So rev-vdW-DF2 missed our pass mark (0.2 eV and 25%, with differences under 50% off and 85% right in sign). RPBE met it. Trends between faces are barely tested. No measured case had a halogen, a precursor or a large ligand, or was on Mo or a silicide.", "A random 162 steps were searched again on PET-MAD alone, about three times as hard and from another seed. In rev-vdW-DF2 its top was over 0.1 eV lower (about 14% of a typical barrier) in 24, and that much higher in 11. Only 10 of the lower ones were converged saddles that lead to the products, and those were at most 0.5 eV lower.", "As a test of the program alone, VASP made r²SCAN+rVV10 single points on the same structures for 1099 steps of smaller fragments without spin. Its barriers differed from our DFT code's by a mean 0.004 eV (0.6% of their mean size), and by at most 0.03."], "outcome": "The top is a saddle that was converged on DFT's forces, with a negative curvature along its mode. DFT relaxations from its two sides gave the structures before and after it. Those could stop at 0.05 eV/Å, so either may be a shelf and no true minimum.", "top_above_the_reactants_eV": {"rev-vdW-DF2": 1.43, "r²SCAN+rVV10": 1.38, "optB88-vdW": 1.46, "RPBE": 1.43, "range": "0.08 eV, 6% of their mean size (0.08 eV without RPBE)"}, "reaction_energy_eV": {"rev-vdW-DF2": 1.09, "r²SCAN+rVV10": 1.14, "optB88-vdW": 1.06, "RPBE": 0.74, "range": "0.40 eV, 40% of their mean size (0.08 eV without RPBE)", "signs": "agree"}, "rates": {"about": "By transition-state theory, at kT/h over the highest in free energy of the top and the two sides, with no tunnelling, diffusion or count of equivalent paths. Where two fragments meet, a constant is per site, and is to be multiplied by both coverages. The adsorbate's atoms vibrate harmonically on a rigid slab, with imaginary modes and those under 50 cm⁻¹ raised to that, which understates the entropy of what is loosely bound.", "°C": [200, 300, 400], "forward": {"rev-vdW-DF2_zero_point_change_to_the_top_eV": -0.13, "rev-vdW-DF2_prefactor_over_the_top_at_300_°C_per_s": "2.6e+13", "log10_rate_constant_per_s": {"rev-vdW-DF2": [-0.5, 2.0, 3.8], "r²SCAN+rVV10": [0.0, 2.4, 4.2], "optB88-vdW": [-0.8, 1.8, 3.6], "RPBE": [-0.6, 2.0, 3.8], "range": [0.8, 0.6, 0.6], "range_without_RPBE": [0.8, 0.6, 0.6]}}, "backward": {"rev-vdW-DF2_zero_point_change_to_the_top_eV": 0.0, "rev-vdW-DF2_prefactor_over_the_top_at_300_°C_per_s": "1.2e+11", "log10_rate_constant_per_s": {"rev-vdW-DF2": [7.5, 8.1, 8.5], "r²SCAN+rVV10": [8.5, 8.9, 9.2], "optB88-vdW": [6.9, 7.6, 8.1], "RPBE": [3.7, 4.9, 5.8], "range": [4.8, 4.0, 3.4], "range_without_RPBE": [1.6, 1.3, 1.1]}}}, "in_rev-vdW-DF2": {"apart": {"CH3C(CH2)N*": "C to 1 Cu (×2); N to 3 Cu", "CH2*": "C to 3 Cu", "CH3CN*": "N to 1 Cu"}, "along_the_path": {"before": {"eV_against_the_top_on_the_structures_mesh": -1.37, "parting_C1–C4_Å": 1.46, "bonded": "C to 1 Cu (×2); N to 3 Cu"}, "top": {"eV_against_the_top_on_the_structures_mesh": 0.0, "parting_C1–C4_Å": 2.4, "bonded": "C to 3 Cu; C to 1 Cu; N to 2 Cu"}, "after": {"eV_against_the_top_on_the_structures_mesh": -0.02, "parting_C1–C4_Å": 2.74, "bonded": "C to 3 Cu; C to 2 Cu; N to 2 Cu"}}, "at_the_top": {"bonds_to_the_slab_Å": {"C1–Cu(s)": [2.0, 2.07, 2.09], "C4–Cu(s)": [2.07], "N9–Cu(s)": [1.98, 2.14]}, "own_bonds_Å": {"C1–H2": 1.11, "C1–H3": 1.11, "C4–C5": 1.49, "C5–H6": 1.1, "C5–H7": 1.1, "C5–H8": 1.1, "C4–N9": 1.24}, "bader_charge_e": -0.84, "bader_charges_e": {"C1": -0.53, "H2": 0.04, "H3": 0.04, "C4": 0.63, "C5": 0.05, "H6": 0.04, "H7": 0.04, "H8": 0.05, "N9": -1.2}, "work_function_eV": {"clean": 5.02, "with_it": 4.21}, "d_band_centre_of_the_bonded_atoms_when_clean_eV": -2.44, "largest_move_of_a_slab_atom_Å": 0.21, "wavenumbers_cm-1": "112i 80 118 150 179 193 233 253 351 406 450 460 634 749 898 955 1017 1297 1330 1400 1420 1667 2882 2935 2939 3000 3046", "structure_Å": "C1 0.00 0.00 1.49; H2 0.59 0.75 2.05; H3 -0.21 -0.82 2.20; C4 -1.59 1.73 1.95; C5 -2.37 1.23 3.11; H6 -2.72 0.21 2.95; H7 -1.73 1.26 4.01; H8 -3.24 1.90 3.28; N9 -1.14 2.84 1.61; Cu(s) 0.05 -1.48 0.04; Cu(s) -1.36 0.67 0.18; Cu(s) 1.33 0.70 0.03; Cu(s) -2.59 2.97 0.05; Cu(s) 0.05 3.04 0.04"}}, "run_times": ["a search for a fragment's poses with the learned potential PET-MAD (73 atoms): 587 s on 16 vCPUs (Intel Xeon).", "a search for a step's saddles with the learned potential PET-MAD (73 atoms): 729 s on 16 vCPUs (AMD EPYC).", "rev-vdW-DF2 search for a saddle and its ends in our DFT code, with the learned potential PET-MAD choosing the steps, 2 runs (73 atoms): 364 to 875 s each on 16 vCPUs (AMD EPYC, Intel Xeon).", "rev-vdW-DF2 relaxation of a slab in our DFT code (64 atoms): 33 s on 16 vCPUs (AMD EPYC).", "rev-vdW-DF2 single point on a slab in our DFT code, with a search for lower electronic states, 3 runs (64 to 73 atoms): 61 to 386 s each on 16 vCPUs (AMD EPYC, Intel Xeon).", "r²SCAN+rVV10 single point on a slab in our DFT code, with a search for lower electronic states, 2 runs (64 to 73 atoms): 156 to 250 s each on 16 vCPUs (AMD EPYC).", "optB88-vdW single point on a slab in our DFT code, with a search for lower electronic states, 2 runs (64 to 73 atoms): 51 to 62 s each on 16 vCPUs (AMD EPYC).", "RPBE single point on a slab in our DFT code, with a search for lower electronic states, 2 runs (64 to 73 atoms): 42 to 58 s each on 16 vCPUs (AMD EPYC).", "searches for saddles and their ends with a learned potential, and not DFT (73 atoms): 19 s on one shared H100.", "rev-vdW-DF2 force constants of an adsorbate by finite differences in our DFT code, 2 runs (73 atoms): 472 to 511 s each on 16 vCPUs (Intel Xeon)."]}